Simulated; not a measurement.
{"formula": "In4Sn3O12", "space_group": "P1", "property": "point defect", "of": {"defect": "Sb on Sn's site", "site": ["Sn", "1a", 0.3968, 0.6902, 0.8627]}, "method": {"name": "DD-RSH-CAM supercell at one k-point, with the atoms held where r²SCAN left them after a search in PBEsol, and corrected for its size", "program": "VASP 6.6.1, with our DFT code for the band gap and the permittivities, and pydefect 0.10.1 for the correction", "known_error": "Seventeen donors' levels were 0.19 eV from measured ones on average, but the six deeper than 0.1 eV were 0.4 off and the worst 1.7."}, "notes": ["Only the nearest neighbours are listed, so longer bonds may be left out.", "The remaining notes are on the crystal's structure and ground state.", "The gap of an oxide of Zn, Cd, In or tetravalent Sn in r²SCAN is often half the real one."], "caution": "Some of these results are doubtful; see the notes after them.", "structure": {"cell": {"a": 6.184, "b": 6.242, "c": 6.273, "alpha": 99.47, "beta": 99.46, "gamma": 99.46}, "sites": [["In", "1a", 0, 0, 0], ["In", "1a", 0.0924, 0.5525, 0.2547], ["In", "1a", 0.5343, 0.2897, 0.18], ["In", "1a", 0.7058, 0.8153, 0.4666], ["Sn", "1a", 0.2558, 0.0831, 0.5444], ["Sn", "1a", 0.3968, 0.6902, 0.8627], ["Sn", "1a", 0.7922, 0.3746, 0.7243], ["O", "1a", 0.0781, 0.5859, 0.9063], ["O", "1a", 0.2159, 0.2647, 0.294], ["O", "1a", 0.3022, 0.7595, 0.5544], ["O", "1a", 0.3403, 0.0032, 0.9568], ["O", "1a", 0.4521, 0.373, 0.7511], ["O", "1a", 0.478, 0.6252, 0.1739], ["O", "1a", 0.574, 0.105, 0.4609], ["O", "1a", 0.7147, 0.7684, 0.8058], ["O", "1a", 0.8106, 0.2736, 0.0248], ["O", "1a", 0.8144, 0.4975, 0.4479], ["O", "1a", 0.9856, 0.1179, 0.6822], ["O", "1a", 0.9841, 0.8667, 0.2874]], "relaxed_in": "r²SCAN", "starting_structure": "a calculated one from the Materials Project"}, "values": {"host_band_gap_eV": 3.76, "stable_charges": [1, 0], "further_charges_may_be_stable": true, "transition_levels": [{"charges": "+1/0", "above_valence_band_eV": 3.76, "below_conduction_band_eV": 0.0, "kind": "shallow donor"}]}, "ground_state": {"method": "r²SCAN", "program": "our DFT code", "energy_above_hull_meV_per_atom": 40, "magnetic_order": "none"}, "notes_on_the_results": {"notes": ["Charges from +1 to −1 were calculated, in a supercell of 76 atoms whose images lie 9.5 Å apart. There, at one mean-value k-point, away from Γ, VASP relaxed ten defect structures with PBEsol, and then, with r²SCAN, the best at each charge that the defect held. A relaxation stops, often at its first step in the second functional, once it is predicted to gain under 4 meV more in the first or 8 meV in the second, and that gain is counted. One that runs out of steps may have up to 50 meV left. The size correction (after Kumagai and Oba) uses a static permittivity of 15.9 to 19.7 by axis. Of three sites it is on the one that is lowest at a charge of +1, by 0.56 and 0.59 eV in PBEsol. Its other charges were started only there, and on another site its levels may differ.", "VASP then ran DD-RSH-CAM on two of the defect's structures and on the perfect cell, with the atoms held. Those are the states that were stable in r²SCAN or might become so, and the hybrid hasn't tested any other charge. The valence-band top is the perfect cell's highest level, moved by r²SCAN's step from its k-point to the true top, and the gap of 3.8 eV is DD-RSH-CAM's by our DFT code. These values leave out spin–orbit coupling, which hardly changes the ground state's gap. DD-RSH-CAM's share of exact exchange falls from 100% at short range to 23% at long range, which is the inverse of the crystal's electronic permittivity, and is half way between at 0.3 Å.", "As the Fermi level rises through the gap, the defect's charge goes from +1 to 0. (+1/0) is shallow: no deeper state of its electron was found, and a hydrogen-like model with a calculated band mass of 0.2 free-electron masses binds it by under 0.01 eV. No negative state was found to be stable in the gap.", "Counting from the valence-band top, the study from r²SCAN's energies, in HSE06's gap of 2.7 eV, has (+1/0) shallow, under 0.01 eV from the conduction-band bottom by a hydrogen-like model.", "At a charge of +1, it has 6 O at 1.97 to 2.02 Å, where Sn had 6 O at 2.05 to 2.09 Å.", "In DD-RSH-CAM some of the charge is in a band at a charge of 0, so that state is left out.", "At a charge of −1 the extra electrons spread widely from each of the search's usual starting structures that settled in PBEsol, whose conduction band lies too low. So four distorted starting structures were relaxed again at a k-point where that band lies 0.91 eV higher. None gave a settled structure with those electrons localised in the gap. A DX centre isn't ruled out.", "These further numbers aren't settled. A state at a charge of 0 isn't counted, since some of the charge is in a band. If it is counted, then by DD-RSH-CAM's own states, at +1 and 0, (+1/0) lies 0.65 eV inside the conduction band. The energy of so spread an electron depends on the cell. At its one k-point, the perfect crystal's lowest empty level lies 1.17 eV above the conduction-band bottom, and the electron gains up to 0.41 eV by exchange with itself.", "A shallow level's depth isn't the hybrid's own, since the model takes its mass and permittivity from the study in r²SCAN. In our tests on nine oxides of Zn, Cd or main-group metals, DD-RSH-CAM's gap was always wider than the measured one, by 0.7 eV on average. So this gap may be too wide, and levels may lie nearer one edge or both than is given.", "Another form of this crystal is 1 meV per atom lower, so this one may be unstable to a distortion that this supercell can't hold."]}, "run_times": {"this_property": ["Our DFT code, r²SCAN DFPT permittivity and Born charges with their ground state (19 atoms, 75 k-points, further k-points of its own for the field's response): 3.7 min on 16 vCPUs (AMD EPYC).", "Our DFT code, RPA@r²SCAN dielectric matrix at one q-point with its ground state (19 atoms, 2 k-points, 964 empty bands, 150 eV screening cutoff): 21 s on 16 vCPUs (AMD EPYC).", "Our DFT code, DD-RSH-CAM single point (19 atoms, 48 k-points): 3.8 min on 16 vCPUs (AMD EPYC).", "Our DFT code, DD-RSH-CAM's screened stand-in single point with band energies (19 atoms, 48 k-points, bands at 1 k-point): 3.6 min on 16 vCPUs (AMD EPYC).", "Our DFT code, r²SCAN single point (19 atoms, 48 k-points): 17 s on 4 vCPUs (AMD EPYC).", "Our DFT code, HSE06 single point with band energies (19 atoms, 48 k-points, bands at 1 k-point): 2.6 min on 16 vCPUs (AMD EPYC).", "Our DFT code, r²SCAN single point with band energies (19 atoms, 100 k-points, bands at 4 k-points): 13 s on 16 vCPUs (AMD EPYC).", "Our DFT code, r²SCAN DFPT Γ-point phonons, permittivity and Born charges with their ground state (19 atoms, 75 k-points, further k-points of its own for the field's response): 5.1 min on 16 vCPUs (AMD EPYC).", "pydefect, finite-size charge corrections, 10 runs: 2 to 3 s each on 4 vCPUs, summing to 22 s.", "Its runs, timed or not, include those on the perfect crystal, and the semilocal search for the defect's structures."]}}